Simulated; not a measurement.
{"step": "I2* → 2 I*", "covered_by": "O*, 15 in the cell, or 13.0 a nm²", "face": "NiSi(111)", "about": "Part of a network of reactions for the thermal atomic layer deposition of NiSi on itself. The slab was cut from the crystal at rev-vdW-DF2's lattice (a = 5.156, b = 3.364, c = 5.600 Å), and is 8.2 Å thick, with its lowest 57% of atoms held and Ni and Si outermost. In rev-vdW-DF2 it had the lowest surface energy, by only 1 to 3%, of 39 endings of 9 low-index faces that aren't polar, each in its smallest cell, at chemical potentials midway between those of the film's equilibria with its two neighbouring solids. In rev-vdW-DF2's tests of this slab with Cl, CO and an adatom, a finer k-mesh than the energies' moved an energy of adsorption by up to 0.01 eV (0.8%), a wider cell (where the site was the same) by 0.009 eV (0.7%), and more held layers by 0.03 eV (2.3%), where the percentages are of those energies' mean size.", "method": "Plane-wave PAW DFT in our DFT code. rev-vdW-DF2 made the structures and vibrations, from starts that learned potentials proposed, and r²SCAN+rVV10, optB88-vdW and RPBE are single points on those structures. optB88-vdW is close kin to rev-vdW-DF2, so their agreement shows little. RPBE has no dispersion, so it binds large fragments too weakly, to the slab and to each other. A star marks what is adsorbed. Energies are electronic, with no zero-point energy unless they say so. PET-MAD ran with D3 dispersion. The slab is Ni42Si48, with its lowest 51 atoms held, in a cell of 1.16 nm² by 27.5 Å, with a dipole correction. Its k-mesh is 2×2 shifted for structures and 3×3 shifted for energies, which are extrapolated from a Gaussian smearing of 0.2 eV. Each energy had a search for lower electronic states. rev-vdW-DF2's also tested for a magnet, and the other methods have spin only where it found one. In a bond or a structure the slab's atoms are marked (s) and the layer's (l), and z is from the slab's highest atom under the layer alone. Atoms count as bonded within 1.22 times the sum of their covalent radii plus 0.1 Å, and hollows of different stacking aren't told apart. Wavenumbers are with the slab held still, so by the reduced mass the stretch of a bond to one of its atoms is too low, by up to about half where that atom is much the lighter. The layer is held still too, so the stretch of a heavy atom's bond to one of its light atoms can be several times too low. The layer's copies are spectators, and whatever the equation names is added to them. Every structure has that same count, which stay whole on the slab but are arranged anew, and its energy is taken against the layer alone, as its own search arranged it, which needn't be the lowest way. What is added can squeeze the spectators into the rest of a small cell, which can cost more than on a wide face at this coverage. Only a metal atom that is added, bare or in a complex, may bond to spectators, and not if one of its ligands is their like. Any other bond to one counts as another species, and so as another step. Whether such a layer would form, or last at a process's temperature, isn't tested here. Each reactant and product is at its lowest found, in a cell of its own with the whole layer.", "the_layer_alone_in_rev-vdW-DF2": {"copies_by_their_bonds": {"O to 2 Si": 9, "O to 1 Ni and 2 Si": 3, "O to 2 Ni and 1 Si": 2, "O to 3 Si": 1}, "copies_under_a_slab_atom": 1, "it_rebuilds_the_face": "It moves atoms of the slab by up to about 1.6 Å."}, "search": "The learned potential PET-MAD began 18 scans and 40 guesses with the bonds half made, tried tops in 64 further arrangements of the spectators, and refined the lowest. DFT tried 1 of its lowest paths, and a lower one may exist. Moves between sites, of the spectators too, are taken to be faster than the step.", "known_errors": ["Against 15 barriers of small molecules on Ru, Rh, Ir and NiAl, derived from measurements (three are those of functionals that match molecular beams, one of them RPBE), the mean absolute error was 0.41 eV (46% of the mean size) in rev-vdW-DF2, 0.50 (55%) in r²SCAN+rVV10, 0.35 (39%) in optB88-vdW and 0.16 (18%) in RPBE. On average rev-vdW-DF2 put the 7 from the gas 0.56 eV (77%) too low, the 5 splittings on the surface 0.29 eV (31%) too low and the 3 recombinations 0.28 eV (22%) too high. In rev-vdW-DF2, 29 differences between them of over 0.2 eV (0.87 on average) were 58% off, and 86% had the right sign. So rev-vdW-DF2 missed our pass mark (0.2 eV and 25%, with differences under 50% off and 85% right in sign). RPBE met it. Trends between faces are barely tested. No measured case had a halogen, a precursor or a large ligand, or was on Mo or a silicide.", "That check is of clean faces. Among spectators only two values were checked, water's binding among O on Ru and CO's barrier to burning among O on Rh (with 0.44 of a layer, against the measured 0.5), and the mean absolute error was 0.18 eV (20% of the mean size) in rev-vdW-DF2, 0.33 (37%) in r²SCAN+rVV10, 0.18 (21%) in optB88-vdW and 0.27 (30%) in RPBE. These are too few for a pass.", "A lower arrangement may exist. A fragment that is no step's reactant has seldom had such a start.", "Of 161 random states and tops on covered faces, a search twice as long from another seed found one lower by over 0.1 eV for 29 (18%), by 1.12 eV at most, and only a higher one for 25. It found one for 1 of the 2 that had none.", "In 14 random cases with no spin in the narrower cells, VASP's r²SCAN+rVV10 gave the saddles' heights over their two ends within 0.008 eV of this program's on average (1.0% of their mean size), and 0.04 eV at worst."], "outcome": "On the lowest proposed path DFT couldn't converge this step's saddle, so the barrier is only an estimate, which may be too high or too low. The top is no stationary point: DFT relaxed it with its reacting coordinates held where PET-MAD's path was highest, and with springs on any other bond within the adsorbate that was about to part. ", "reaction_energy_eV": {"covered": {"rev-vdW-DF2": -0.15, "r²SCAN+rVV10": -0.39, "optB88-vdW": -0.06, "RPBE": 0.47, "range": "0.86 eV, 321% of their mean size (0.33 eV without RPBE)", "signs": "differ, but only by RPBE's"}, "clean": {"rev-vdW-DF2": -2.37, "r²SCAN+rVV10": -2.68, "optB88-vdW": -2.39, "RPBE": -2.16}}, "in_rev-vdW-DF2": {"apart": {"I2*": "I to 1 Ni", "I*": "I to 1 Ni and 1 Si"}, "at_the_top": {"bonds_to_the_slab_Å": {"I1–Ni(s)": [2.63], "I1–Si(s)": [2.64]}, "own_bonds_Å": {"I1–I2": 3.22}, "bader_charge_e": -0.23, "bader_charges_e": {"I1": -0.05, "I2": -0.18}, "work_function_eV": {"the_layer_alone": 6.24, "with_it": 6.33}, "wavenumbers_cm-1": "23 41 52 65 82 116", "to_the_nearest_spectators_Å": ["I1–O(l) 3.13", "I2–O(l) 3.24", "I2–O(l) 3.27"], "structure_Å": "I1 0.00 0.00 1.27; I2 -2.75 0.12 2.94; Si(s) 0.70 -0.67 -1.18; Ni(s) -1.65 -1.00 -0.52; O(l) 0.21 -2.29 -0.84; O(l) -2.63 2.16 0.42; O(l) -2.60 -2.16 0.60"}}, "notes": ["On the clean face's lowest proposed path DFT found no saddle, as it only falls towards the products, so there is no top to compare.", "Where a top lies below the reactants or the products, the barrier is only the rise to the higher of those."], "doubts": ["The barrier to getting through the layer from the gas has no estimate here, and may be what limits this step.", "Some of these results are doubtful; see the notes after them."], "notes_on_the_results": {"doubts": ["I2*, with the layer, moves an atom of the slab by about 1.89 Å, so it doesn't simply lie on the face as that was cut.", "In rev-vdW-DF2 1 of 4 starts of I2* didn't stay as they were. The lowest of those moved an atom of the surface by 2.2 Å, 1.06 eV above the given state.", "In rev-vdW-DF2 4 of 5 starts of I2* on the clean face didn't stay as they were. The lowest of those became 2 I*, 2.32 eV below the given state, which may be short-lived.", "I*, with the layer, moves an atom of the slab by about 1.85 Å, so it doesn't simply lie on the face as that was cut.", "The top, with the layer, moves an atom of the slab by about 1.83 Å, so it doesn't simply lie on the face as that was cut."]}, "run_times": ["a search for a fragment's layers with the learned potential PET-MAD (111 atoms): 2,216 s on 16 vCPUs (AMD EPYC).", "anneals by molecular dynamics, and relaxations with a learned potential, and not DFT (105 atoms): 117 s on one shared H100.", "relaxations with a learned potential, and not DFT (105 atoms): 2 s on one shared H100.", "rev-vdW-DF2 relaxation of a slab in our DFT code, 3 runs (105 atoms): 101 to 128 s each on 16 vCPUs (AMD EPYC).", "rev-vdW-DF2 single point on a slab in our DFT code, with a search for lower electronic states, 6 runs (105 to 107 atoms): 28 to 481 s each on 16 vCPUs (AMD EPYC, Intel Xeon).", "a search for a fragment's poses with the learned potential PET-MAD (92 atoms): 190 s on 16 vCPUs (AMD EPYC).", "a search for a step's saddles with the learned potential PET-MAD, 2 runs (92 to 107 atoms): 947 to 2,387 s each on 16 vCPUs (AMD EPYC, Intel Xeon).", "a search for a fragment's poses among spectators with the learned potential PET-MAD (107 atoms): 2,106 s on 16 vCPUs (Intel Xeon).", "rev-vdW-DF2 search for a saddle and its ends in our DFT code, with the learned potential PET-MAD choosing the steps (107 atoms): 776 s on 16 vCPUs (AMD EPYC).", "r²SCAN+rVV10 single point on a slab in our DFT code, with a search for lower electronic states, 3 runs (105 to 107 atoms): 160 to 278 s each on 16 vCPUs (AMD EPYC, Intel Xeon).", "optB88-vdW single point on a slab in our DFT code, with a search for lower electronic states, 3 runs (105 to 107 atoms): 70 to 91 s each on 16 vCPUs (AMD EPYC, Intel Xeon).", "RPBE single point on a slab in our DFT code, with a search for lower electronic states, 3 runs (105 to 107 atoms): 49 to 72 s each on 16 vCPUs (AMD EPYC, Intel Xeon).", "rev-vdW-DF2 force constants of an adsorbate by finite differences in our DFT code (107 atoms): 222 s on 16 vCPUs (AMD EPYC)."]}